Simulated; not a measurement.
{"formula": "Al4TiO8", "space_group": "C2/m", "property": "large polarons", "method": {"name": "r²SCAN, by Fröhlich's model and Feynman's solution of it, from the band masses, the Born charges and the vibrations at Γ", "program": "dft", "known_error": "In our tests on six simple semiconductors and halides, the electrons' coupling lay within 20% of the value that follows from measurements in five (listed by Devreese, arXiv:cond-mat/0004497) and was half of it in CuCl (whose measured phonon we took from memory), and holes, edges of d or f bands and compounds of Pb, Bi or Po weren't tested."}, "notes": ["Masses are in electron masses, at the polar phonons' energy from each band edge, and α is the Fröhlich coupling. The model leaves out short-range forces, which can trap a carrier whatever its α.", "Here k is in the reciprocal vectors of the cell that is given.", "The remaining notes are on the crystal's structure and ground state.", "The gap in r²SCAN is typically 20 to 30% too narrow, by our tests."], "caution": "Some of these results are doubtful; see the notes after them.", "values": {"electron_frohlich_coupling": 6.37, "electron_polaron_binding_meV": null, "electron_polaron_mass_m_e": null, "hole_frohlich_coupling": 7.74, "hole_polaron_binding_meV": null, "hole_polaron_mass_m_e": null, "mean_longitudinal_polar_phonon_meV": 79}, "structure": {"cell": {"a": 11.724, "b": 2.935, "c": 9.248, "beta": 123.82}, "sites": [["Al", "4i", 0.238, 0, 0.6323], ["Al", "4i", 0.4631, 0, 0.2892], ["Ti", "2a", 0, 0, 0], ["O", "4i", 0.1047, 0, 0.6846], ["O", "4i", 0.1702, 0, 0.2259], ["O", "4i", 0.3564, 0, 0.5435], ["O", "4i", 0.439, 0, 0.0834]], "relaxed_in": "r²SCAN", "starting_structure": "a calculated one, made by putting other elements into a structure from the Materials Project or the Crystallography Open Database and relaxing it with the learned potential PET-OMat"}, "ground_state": {"method": "r²SCAN", "program": "dft", "energy_above_hull_meV_per_atom": 21, "magnetic_order": "none"}, "notes_on_the_results": {"notes": ["ε∞ is 3.48 and ε₀ is 21.7, and 1/ε∞ − 1/ε₀, as a mean over directions, is 0.232. The longitudinal polar modes that screen most lie between 35 and 115 meV. One mean stands for them only roughly.", "Electrons, at the zone-boundary point k = (1, 0, 0): the conductivity mass is 2.2, and α uses ⟨√m⟩² = 4.6. Summed over the polar modes, α is 6.37, and with a mean phonon of 83 meV the length √(ħ/2mω) is 3.2 Å. The polaron is bound by 596 meV, and its mass is 620. With the band's anisotropy, the coupling is taken to add to the polaron's mass as α = 12.03 would in a round band. By direction and band, the masses run from about 0.77 to 47 or more, so one mass stands for them only roughly. The polaron's binding and mass count as no value, since so strongly coupled a carrier may well trap itself and hop, which a large polaron's model doesn't describe.", "Holes, at a point near k = (0.56, 0, −0.18): the conductivity mass is 5.2, and α uses ⟨√m⟩² = 6.0. Summed over the polar modes, α is 7.74, and with a mean phonon of 79 meV the length √(ħ/2mω) is 2.9 Å. The polaron is bound by 729 meV, and its mass is 220. By direction and band, the masses run from about 3.4 to 11 or more, so one mass stands for them only roughly. The polaron's binding and mass count as no value, since so strongly coupled a carrier may well trap itself and hop, which a large polaron's model doesn't describe."]}, "run_times": {"this_property": ["r²SCAN DFPT Γ-point phonons, permittivity and Born charges with their ground state (13 atoms, 108 k-points, further k-points of its own for the field's response): 40 s on 4 vCPUs (Intel Xeon 6975P-C).", "r²SCAN single point with band energies, 2 runs (13 atoms, 80 k-points): 7 s (bands at 1 k-point) and 11 s (bands at 105 k-points) on 4 vCPUs (AMD EPYC).", "r²SCAN single point with band energies (13 atoms, 80 k-points, bands at 197 k-points): 7 s on 16 vCPUs (AMD EPYC).", "Together these used 5.7 vCPU-minutes."]}}